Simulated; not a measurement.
{"formula": "Ag8GeS6", "space_group": "Pmn2_1", "property": "refractive index and optical absorption", "method": {"name": "r²SCAN by independent particles, moved to HSE06's gap, without excitons, local fields, phonons or spin–orbit coupling", "program": "dft", "known_error": "In our tests on 54 crystals with direct gaps over 1.2 eV, it missed the refractive index measured below the gap by 3% on average, while Abbe numbers were about a quarter too high, and absorption near the edge was often only half the measured."}, "notes": ["The onsets share the error of HSE06's gap. In our tests on 80 compounds of Cu or Ag, HSE06 missed the measured gap by 0.35 eV on average, and was usually too narrow.", "The remaining notes are on the crystal's structure and ground state.", "r²SCAN puts Cu's and Ag's filled d levels too high, so such a compound's gap is typically 0.6 to 1.1 eV too narrow, and can close."], "caution": "Some of these results are doubtful; see the notes after them.", "values": {"refractive_index_at_long_wavelengths": 2.77, "electronic_permittivity": 7.7, "refractive_index_at_589_nm": 2.91, "refractive_index_at_589_nm_by_polarisation": {"along a": 2.96, "along b": 2.88, "along c": 2.9}, "birefringence_at_long_wavelengths": 0.011, "birefringence_at_589_nm": 0.075, "abbe_number": null, "onset_of_direct_absorption_at_1_per_μm_eV": 1.26, "onset_above_band_gap_eV": 0.07, "onset_of_direct_absorption_at_10_per_μm_eV": 2.85, "direct_absorption_at_589_nm_per_μm": 5.8, "efficiency_of_an_ideal_solar_cell_0.5_μm_thick_by_direct_absorption_percent": 30.5}, "structure": {"cell": {"a": 7.672, "b": 7.48, "c": 10.54}, "sites": [["Ag", "2a", 0, 0.124, 0], ["Ag", "2a", 0, 0.2122, 0.442], ["Ag", "4b", 0.2018, 0.647, 0.1167], ["Ag", "4b", 0.2041, 0.6059, 0.8279], ["Ag", "4b", 0.2034, 0.0303, 0.2308], ["Ge", "2a", 0, 0.7457, 0.483], ["S", "2a", 0, 0.3038, 0.2122], ["S", "2a", 0, 0.5081, 0.6117], ["S", "2a", 0, 0.7873, 0.9649], ["S", "2a", 0, 0.983, 0.61], ["S", "4b", 0.2402, 0.7452, 0.3646]], "relaxed_in": "r²SCAN", "starting_structure": "a calculated one from the Alexandria database"}, "ground_state": {"method": "r²SCAN", "program": "dft", "energy_above_hull_meV_per_atom": 0, "magnetic_order": "none"}, "notes_on_the_results": {"notes": ["Every transition is moved up by 0.59 eV, which makes the least direct gap 1.20 eV, as in HSE06. That is also its band gap, to within 0.02 eV.", "The transition across r²SCAN's least direct gap, at Γ, is allowed: its Kane energy 2|p|²/m is 1.15 eV, as a mean over polarisations (0.00 along a, 3.5 along b and 0.00 along c). Another strong transition lies only 0.08 eV higher, and isn't counted.", "Some polarisation reaches 1 per μm at 1.21 eV, and at 1.40 eV all of them do, a spread of 0.19 eV. By axis, it is first reached at 1.40 eV along a, 1.21 eV along b and 1.28 eV along c.", "Up to 8 eV, the mean ε₂, smoothed by 0.1 eV, has a peak of 8.3 at 6.1 eV.", "Light of 589 nm lies above the direct gap, so the index there is the real part of a complex one, which we haven't tested and which can change fast with the wavelength. The mean index rises by 0.0803 from 656 to 486 nm, for an Abbe number of 23.8, which doesn't count, since the crystal absorbs at or near those wavelengths.", "Sunlight (AM1.5G) offers 40.7 mA/cm² above the band gap of 1.19 eV, of which a film 500 nm thick on a mirror, with no reflection at its front, absorbs 37.3. With only the radiative loss of a perfect absorber with that gap, a film's efficiency would be 30.5%.", "Spin–orbit coupling, which is left out, narrows the band gap by 0.05 eV, and may move the onsets by as much."]}, "run_times": {"this_property": ["HSE06 single point with band energies (30 atoms, 36 k-points, bands at 7 k-points): 2.8 min on 32 vCPUs (Intel Xeon).", "r²SCAN single point with independent-particle optics (30 atoms, 72 k-points, 36-point k-mesh for the optics, 318 bands, k·p interpolation between the k-points): 45 s on 16 vCPUs (AMD EPYC).", "r²SCAN single point with independent-particle optics (30 atoms, 72 k-points, 1 k-point for the optics, 42 empty bands): 58 s on 16 vCPUs (Intel Xeon).", "Together these used 2.0 vCPU-hours."]}}